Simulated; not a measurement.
{"formula": "MnSbSe4", "space_group": "P2/m", "property": "one free layer's structure and bands, and the energy to peel it off the crystal", "method": {"name": "r²SCAN+rVV10", "program": "dft", "known_error": "Layers with moments or a Hubbard U are all but untested against measurement, and in our tests of r²SCAN+rVV10 on others its exfoliation energies lay within the wide scatter of measurements for three crystals and 35% under the one measurement for a fourth, and of gapless layers only graphene has been compared, whose work function it put 0.3 eV too low."}, "notes": ["The layer's values leave out spin–orbit coupling.", "The free layer keeps the order of spins that it has within the crystal, and no other was tried.", "r²SCAN can give a metal moments that the real one lacks, so the layer's may be false, and so may the bands that it has with them.", "The shortest contact between the crystal's layers is Se–Se.", "The layer was relaxed with about 14 Å of vacuum between its images, keeping its symmetry, and wasn't tested for distortions or unstable vibrations. Its cell is converged to about 0.3% by its stress, with any steps made between relaxations in fixed cells.", "The space group and the ground state are the bulk crystal's, as are the sizes of the errors in the later notes, though their warnings about the method hold for the layer too.", "The remaining notes are on the crystal's structure and ground state.", "Without a U, r²SCAN+rVV10 can turn an insulating sulfide or selenide with moments into a metal, as r²SCAN did GaV₄S₈ in our tests, though most such metals had no gap in HSE06 either.", "r²SCAN+rVV10 can give a metal moments that are too large, or that the real one lacks, and can choose the wrong order."], "values": {"exfoliation_energy_meV_per_Å2": 20.4, "exfoliation_energy_meV_per_atom": 82, "layer_band_gap_eV": 0.0, "layer_states_at_fermi_level_per_eV_per_atom": 0.44, "layer_work_function_eV": 5.32, "layer_magnetic_order": "ferromagnetic", "layer_net_moment_μB_per_formula_unit": 2.75, "layer_thickness_between_outermost_nuclei_Å": 3.08, "layer_strain_when_freed_percent": {"least": -1.1, "greatest": -0.3}, "layer_spacing_in_the_crystal_Å": 5.9, "shortest_contact_between_layers_Å": 3.51}, "structure": {"free_layer": {"layer_group_in_its_standard_setting": "p2/m11", "cell": {"a": 3.699, "b": 6.423, "gamma": 90.0}, "columns": ["element", "x", "y", "height_Å", "moment_within_its_sphere_μB"], "atoms": [["Mn", 0.0, 0.0, 0.0, 3.23], ["Sb", 0.5, 0.5, 0.0, -0.02], ["Se", 0.0, 0.3021, -1.54, -0.09], ["Se", 0.5, 0.8549, -1.45, -0.13], ["Se", 0.5, 0.1451, 1.45, -0.13], ["Se", 0.0, 0.6979, 1.54, -0.09]], "relaxed_in": "r²SCAN+rVV10"}, "bulk_crystal": {"cell": {"a": 5.903, "b": 3.71, "c": 6.495, "beta": 91.31}, "sites": [["Mn", "1a", 0, 0, 0], ["Sb", "1f", 0, 0.5, 0.5], ["Se", "2m", 0.262, 0, 0.3093], ["Se", "2n", 0.2426, 0.5, 0.8593]], "relaxed_in": "r²SCAN+rVV10", "starting_structure": "a calculated one from the Alexandria database"}}, "ground_state": {"method": "r²SCAN+rVV10", "program": "dft", "energy_above_hull_meV_per_atom": 37, "magnetic_order": "ferromagnetic"}, "run_times": {"this_property": ["r²SCAN+rVV10 single point, 12 runs (6 atoms, spin-polarised): from 12 s (135 k-points, cell with vacuum) to 74 s (1,485 k-points) on 16 vCPUs (AMD EPYC), summing to 8.2 min.", "r²SCAN+rVV10 relaxation in a fixed cell, 4 runs (6 atoms, 135 k-points, spin-polarised, cell with vacuum): from 16 s to 20 s (both of those: 5 steps) on 16 vCPUs (AMD EPYC), summing to 72 s.", "r²SCAN+rVV10 single point with band energies (6 atoms, 135 k-points, bands at 176 k-points, spin-polarised, cell with vacuum): 24 s on 16 vCPUs (AMD EPYC).", "Together these used 2.6 vCPU-hours."]}}